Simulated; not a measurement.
{"formula": "Pd3Pt2Sb", "space_group": "Cmmm", "property": "orbital make-up of the electronic states", "method": {"name": "r²SCAN, with Löwdin's projections of the states", "program": "our DFT code", "known_error": "In our tests on 61 crystals, our DFT code and VASP agreed within 0.05 eV on a centre and 1 point on a share nine times in ten, but another choice of orbitals often changes a share by 10 to 60% of itself, and typically moves a centre by 0.1 eV, or by 0.3 for an early metal's d and 0.7 for a metal's p."}, "notes": ["Our DFT code projects the states on free atoms' orbitals, made orthogonal by Löwdin's method, and our own script averages over energy, so counts and shares are approximate.", "A shell's centre is the mean energy of the middle 80% of its filled states, over all its element's atoms, and its marks are the means around their 10% and 90% points. Its count includes its share of the bonds, so a formally empty shell has one too.", "Energies are from the Fermi level, and states are counted down to −12 eV, or −17 for Sb 5s and Sb 5p. A shell may have gaps between its marks, so its centre is a mean and needn't be a level. Weight in a distant band can pull a mark far out, and the centre too.", "Densities of states are of both spins, and are converged to about 5%, except beside narrow peaks and in dips. Those at the Fermi level are averaged over about 0.1 eV, so beside a steep edge they take in its tail.", "The rest of the states lies in shells that aren't named, such as most elements' outer s, or in no orbital, as between the atoms. Most metals' empty p shells aren't projected on, so their neighbours' counts and shares take in part of that weight.", "These states are calculated without spin–orbit coupling, which would split Pt 5d and Sb 5p."], "structure": {"cell": {"a": 4.101, "b": 11.552, "c": 4.007}, "sites": [["Pd", "2a", 0, 0, 0], ["Pd", "4j", 0, 0.1659, 0.5], ["Pt", "4i", 0, 0.3335, 0], ["Sb", "2c", 0.5, 0, 0.5]], "relaxed_in": "r²SCAN", "starting_structure": "a calculated one from the Alexandria database"}, "values": {"filled_shells": {"Pd 4d": {"electrons_per_atom": 9.3, "centre_eV": -2.81, "lower_mark_eV": -5.1, "upper_mark_eV": -0.8}, "Pt 5d": {"electrons_per_atom": 9.1, "centre_eV": -3.07, "lower_mark_eV": -5.3, "upper_mark_eV": -0.8}, "Sb 5s": {"electrons_per_atom": 1.6, "centre_eV": -10.28, "lower_mark_eV": -11.8, "upper_mark_eV": -2.1}, "Sb 5p": {"electrons_per_atom": 3.0, "centre_eV": -5.24, "lower_mark_eV": -7.0, "upper_mark_eV": -1.8}}, "states_at_the_fermi_level_per_eV_per_atom": 0.63, "mean_states_per_eV_per_atom_in_ranges_from_the_fermi_level": {"−1.5 to 0 eV": 1.24, "−0.3 to 0 eV": 0.88, "0 to 0.3 eV": 0.5, "0 to 1.5 eV": 0.42}, "shares_at_the_fermi_level_percent": {"Pd 4d": 43, "Pt 5d": 36, "Sb 5p": 7, "Sb 5s": 3, "the rest": 10}, "states_at_the_fermi_level_per_eV_per_atom_of_its_element": {"Pd 4d": 0.55, "Pt 5d": 0.69, "Sb 5s": 0.13, "Sb 5p": 0.25}}, "ground_state": {"method": "r²SCAN", "program": "our DFT code", "energy_above_hull_meV_per_atom": 28, "magnetic_order": "none"}, "notes_on_the_results": {"notes": ["Within 1.5 eV of the Fermi level the density of states, per eV and atom and averaged over about 0.1 eV, is highest (1.62) at the lower end of that range. Within 1.5 eV of the Fermi level it is lowest (0.31) at +0.50 eV."]}, "run_times": {"this_property": ["Our DFT code, r²SCAN single point with density of states (6 atoms, 9×9×9 k-mesh, 4,624-point k-mesh for the density of states): 24 s on 16 vCPUs (AMD EPYC)."]}}